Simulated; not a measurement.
{"formula": "ZnInF5·7H2O", "space_group": "P-1", "property": "refractive index and optical absorption", "method": {"name": "r²SCAN+rVV10 by independent particles, moved to HSE06's gap, without excitons, local fields, phonons or spin–orbit coupling", "program": "dft", "known_error": "In our tests on three crystals of molecules or rare-gas atoms the refractive index was 6 to 9% too high, partly because their relaxed cells are denser than the measured ones."}, "notes": ["The onsets rest on HSE06's gap, which is too narrow in such crystals, and leave out excitons, which lower a real edge and so take back much of that error, or reverse it. In our two tests, that gap lay 0.3 and 0.4 eV above the measured edge of absorption.", "The remaining notes are on the crystal's structure and ground state.", "In a crystal of molecules, the gap in r²SCAN+rVV10 was typically 35 to 45% narrower than by G₀W₀ in our tests."], "values": {"refractive_index_at_long_wavelengths": 1.44, "electronic_permittivity": 2.08, "refractive_index_at_589_nm": 1.45, "refractive_index_at_589_nm_by_polarisation": {"at 28° from b": 1.44, "at 40° from c": 1.44, "at 23° from a": 1.46}, "birefringence_at_long_wavelengths": 0.021, "birefringence_at_589_nm": 0.021, "abbe_number": 90, "onset_of_direct_absorption_at_1_per_μm_eV": 7.23, "onset_above_band_gap_eV": 0.78, "onset_of_direct_absorption_at_10_per_μm_eV": 8.67, "direct_absorption_at_589_nm_per_μm": 0, "efficiency_of_an_ideal_solar_cell_0.5_μm_thick_by_direct_absorption_percent": 0.0}, "structure": {"cell": {"a": 6.581, "b": 8.89, "c": 8.896, "alpha": 102.99, "beta": 97.83, "gamma": 96.51}, "sites": [["Zn", "1a", 0, 0, 0], ["Zn", "1g", 0, 0.5, 0.5], ["In", "1e", 0.5, 0.5, 0], ["In", "1f", 0.5, 0, 0.5], ["O", "2i", 0.0498, 0.5098, 0.2762], ["O", "2i", 0.0445, 0.819, 0.1205], ["O", "2i", 0.0558, 0.2643, 0.464], ["O", "2i", 0.1305, 0.879, 0.8251], ["O", "2i", 0.2992, 0.1114, 0.0967], ["O", "2i", 0.3109, 0.569, 0.5688], ["O", "2i", 0.3217, 0.2997, 0.8318], ["H", "2i", 0.024, 0.8004, 0.4813], ["H", "2i", 0.0589, 0.5369, 0.8146], ["H", "2i", 0.0475, 0.8244, 0.7221], ["H", "2i", 0.1105, 0.8567, 0.2318], ["H", "2i", 0.1256, 0.7407, 0.07], ["H", "2i", 0.1796, 0.4799, 0.2459], ["H", "2i", 0.2031, 0.2522, 0.4885], ["H", "2i", 0.1838, 0.2625, 0.8556], ["H", "2i", 0.2537, 0.9356, 0.8025], ["H", "2i", 0.3378, 0.2242, 0.1392], ["H", "2i", 0.387, 0.0591, 0.1598], ["H", "2i", 0.3994, 0.5545, 0.6599], ["H", "2i", 0.3876, 0.206, 0.8001], ["H", "2i", 0.3954, 0.6455, 0.5296], ["F", "2i", 0.1876, 0.9175, 0.4171], ["F", "2i", 0.2373, 0.6041, 0.9792], ["F", "2i", 0.3989, 0.4194, 0.1849], ["F", "2i", 0.4429, 0.2242, 0.5089], ["F", "2i", 0.4569, 0.033, 0.7354]], "relaxed_in": "r²SCAN+rVV10", "starting_structure": "a measured one from the Crystallography Open Database"}, "ground_state": {"method": "r²SCAN+rVV10", "program": "dft", "energy_above_hull_meV_per_atom": 0, "magnetic_order": "none"}, "notes_on_the_results": {"notes": ["Every transition is moved up by 1.65 eV, which makes the least direct gap 6.45 eV, as in HSE06. That is also its band gap.", "The transition across r²SCAN+rVV10's least direct gap, at Γ, is forbidden or nearly so: its Kane energy 2|p|²/m is under 0.01 eV. The first transition at that point whose mean Kane energy is 1 eV or more lies 1.96 eV higher.", "Direct absorption that is under 1 per μm, but can still matter in a thick piece, begins at the least direct gap of 6.45 eV.", "Some polarisation reaches 1 per μm at 7.03 eV, and at 7.57 eV all of them do, a spread of 0.54 eV. The first polarisation lies at 48° from c and the last at 26° from a, 83° apart.", "Up to 13 eV, the mean ε₂, smoothed by 0.1 eV, has a peak of 0.95 at 9.7 eV."]}, "run_times": {"this_property": ["HSE06 single point with band energies (56 atoms, 12 k-points, bands at 6 k-points): 15 s on 16 vCPUs (AMD EPYC).", "r²SCAN+rVV10 single point with independent-particle optics (56 atoms, 48 k-points, 24-point k-mesh for the optics, 243 bands, k·p interpolation between the k-points): 72 s on 16 vCPUs (Intel Xeon).", "r²SCAN+rVV10 single point with independent-particle optics (56 atoms, 48 k-points, 1 k-point for the optics, 88 empty bands): 27 s on 16 vCPUs (AMD EPYC).", "Together these used 30 vCPU-minutes."]}}